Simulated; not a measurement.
{"formula": "Sr3PdSi2", "space_group": "P2_1/c", "property": "relaxed structure and formation energy", "method": {"name": "r²SCAN", "program": "dft", "known_error": "On alloys and other crystals with few anions or none in our tests, it missed measured formation enthalpies by 0.05 eV per atom and volumes by 1.5% on average. Its competing phases and elements may have used any of our builds. Put on one zero, their energies agreed within 0.13 meV per atom in nine of ten, but about one magnetic run in fifty ended in another state."}, "notes": ["A learned potential took the relaxation's first steps, and DFT finished it. No distortion of lower symmetry was looked for, except any that an order of spins or orbitals brings, so the crystal may be unstable against one.", "The hull is built from a list of measured and predicted phases of these elements, in the same method. Most of those were relaxed by a learned potential and then loosely by DFT, which in a few left the potential's cell as it was.", "In our tests the cohesive energies of 22 transition metals missed by 0.4 eV per atom on average, and a compound carries its elements' errors in proportion.", "A label such as Sr1 counts that element's sites, in the structure's order.", "The formation energy is relative to fcc Sr (ferromagnetic in r²SCAN, unlike the real metal; the moments lower that metal by about 8 meV per Sr atom), fcc Pd (ferromagnetic in r²SCAN, unlike the real metal; the moments lower that metal by about 10 meV per Pd atom) and diamond Si.", "Our list of phases has no other structure of this formula, so none was compared.", "In an intermetallic compound, boride, carbide or silicide of a transition metal, the gap in r²SCAN can be too wide as well as too narrow."], "caution": "Some of these results are doubtful; see the notes after them.", "values": {"formation_energy_eV_per_atom": -0.557, "energy_above_hull_meV_per_atom": 78, "cohesive_energy_eV_per_atom": 3.69, "band_gap_eV": 0.08, "gap_is_direct": false, "least_direct_gap_eV": 0.18, "density_g_per_cm3": 4.09, "volume_Å3_per_atom": 28.8, "magnetic_order": "none", "dimensions_of_bonding": 3, "is_polar": false, "nearest_neighbours_Å": {"Pd–Si": 2.43, "Sr–Si": 3.04}, "neighbours": {"Sr1": "4 Si at 3.04 to 3.21 Å, 2 Pd at 3.31 and 3.48 Å and 8 Sr at 3.75 to 4.24 Å [1 more Pd at 4.15 Å]", "Sr2": "5 Si at 3.20 to 3.42 Å, 2 Pd at 3.22 and 3.24 Å and 7 Sr at 3.75 to 4.10 Å", "Sr3": "4 Si at 3.15 to 3.52 Å, 2 Pd at 3.17 and 3.47 Å and 8 Sr at 3.86 to 4.29 Å [1 more Pd at 4.15 Å]", "Pd": "2 Si at 2.43 and 2.49 Å (162° apart) and 6 Sr at 3.17 to 3.48 Å", "Si1": "1 Pd at 2.49 Å, 1 Si at 2.59 Å (Pd–Si–Si 105°) and 7 Sr at 3.19 to 3.52 Å", "Si2": "1 Pd at 2.43 Å, 1 Si at 2.59 Å (Pd–Si–Si 130°) and 6 Sr at 3.04 to 3.42 Å"}, "lowest_mixture_of_other_formulas": [{"formula": "Sr2Si", "space_group": "Pnma", "share_of_atoms": 0.5, "formation_energy_eV_per_atom": -0.463, "structure_is_from": "the Materials Project"}, {"formula": "SrPdSi", "space_group": "P2_13", "share_of_atoms": 0.5, "formation_energy_eV_per_atom": -0.807, "structure_is_from": "the Materials Project"}], "energy_above_that_mixture_meV_per_atom": 78}, "structure": {"cell": {"a": 6.269, "b": 11.07, "c": 10.415, "beta": 107.02}, "sites": [["Sr", "4e", 0.1607, 0.2334, 0.3438], ["Sr", "4e", 0.2284, 0.6103, 0.9746], ["Sr", "4e", 0.3018, 0.5223, 0.613], ["Pd", "4e", 0.3859, 0.704, 0.2828], ["Si", "4e", 0.1715, 0.5134, 0.274], ["Si", "4e", 0.3396, 0.1371, 0.6396]], "relaxed_in": "r²SCAN", "before_relaxation": {"source": "a calculated one from the Alexandria database", "space_group": "P2_1/c", "cell": {"a": 6.267, "b": 11.133, "c": 10.418, "beta": 106.87}, "sites": [["Sr", "4e", 0.1637, 0.2314, 0.3424], ["Sr", "4e", 0.2274, 0.6097, 0.974], ["Sr", "4e", 0.3004, 0.5278, 0.6102], ["Pd", "4e", 0.3894, 0.7021, 0.2868], ["Si", "4e", 0.1722, 0.5117, 0.274], ["Si", "4e", 0.339, 0.1351, 0.6378]]}}, "notes_on_the_results": {"notes": ["With a gap as narrow as this crystal's, r²SCAN can put the wrong valley lowest, as it does in Ge.", "No moments survive from a start with parallel spins.", "The band gap is indirect, from a point near k = (0.38, 0, 0.17) to a point near k = (0.25, 0.24, −0.14). The least direct gap lies at a point near k = (0.22, 0.35, −0.01). Here k is in the reciprocal axes of the conventional cell."]}, "run_times": {"relaxation_and_ground_state": ["The learned potential PET-MAD, first guess at the structure, which DFT may not use (24 atoms): 14 s on 4 vCPUs (AMD EPYC).", "r²SCAN single point, 4 runs (24 atoms): from 8 s (20 k-points, spin-polarised, light settings) to 65 s (20 k-points, spin-polarised) on 16 vCPUs, summing to 1.7 min.", "r²SCAN single point (24 atoms, 20 k-points, light settings): 13 s on 4 vCPUs (AMD EPYC).", "r²SCAN relaxation (24 atoms, 36 k-points, 6 steps): 21 s on 16 vCPUs (AMD EPYC).", "r²SCAN single point with band energies, 4 runs (24 atoms, 45 k-points): from 12 s (bands at 10 k-points) to 28 s (bands at 94 k-points) on 16 vCPUs (AMD EPYC), summing to 82 s.", "Together these used 57 vCPU-minutes."]}}